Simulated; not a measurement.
{"formula": "Ta4Pd3Se12", "space_group": "C2/m", "property": "Bader charges", "method": {"name": "r²SCAN+rVV10, with Bader's analysis of the density", "program": "our DFT code", "known_error": "In our tests on over 100 crystals, our DFT code's and VASP's mean charges of an element differed by 0.01 e in the median, and by about 0.3 e at most, in perchlorates, where our DFT code's match a calculation with all the electrons."}, "notes": ["Sites are numbered by element in the order of the structure's list, and are given only where an element's atoms differ by 0.05 e or more.", "A Bader charge is not an oxidation state: in a salt it's usually smaller, and in an alloy it also counts how the atoms share the space.", "Our own script averages the atoms' charges, and gives any maximum of the density on a bond between two like atoms of a non-metal or metalloid to those atoms.", "Electrons between the atoms, as in an electride, count as an atom's unless the density has a maximum there.", "The values leave out spin–orbit coupling."], "values": {"mean_charges_e": {"Pd": -0.02, "Ta": 1.8, "Se": -0.6}, "charges_of_unlike_sites_e": {"Pd1": 0.09, "Pd2": -0.08, "Se1": -0.62, "Se2": -0.6, "Se3": -0.62, "Se4": -0.83, "Se5": -0.54, "Se6": -0.37}, "mean_basin_volumes_Å3": {"Pd": 17.1, "Ta": 13.1, "Se": 26.5}}, "structure": {"cell": {"a": 13.343, "b": 3.514, "c": 18.839, "beta": 107.09}, "sites": [["Pd", "2a", 0, 0, 0], ["Pd", "4i", 0.0372, 0, 0.2869], ["Ta", "4i", 0.3465, 0, 0.5893], ["Ta", "4i", 0.4874, 0, 0.8477], ["Se", "4i", 0.0171, 0, 0.416], ["Se", "4i", 0.1205, 0, 0.9238], ["Se", "4i", 0.1367, 0, 0.1189], ["Se", "4i", 0.3047, 0, 0.4408], ["Se", "4i", 0.3255, 0, 0.7212], ["Se", "4i", 0.3994, 0, 0.2378]], "relaxed_in": "r²SCAN+rVV10", "starting_structure": "a calculated one from the Open Quantum Materials Database"}, "ground_state": {"method": "r²SCAN+rVV10", "program": "our DFT code", "energy_above_hull_meV_per_atom": 29, "magnetic_order": "none"}, "run_times": {"this_property": ["Our DFT code, r²SCAN+rVV10 single point with Bader charges (19 atoms, 216 k-points): 22 s on 16 vCPUs (AMD EPYC)."]}}